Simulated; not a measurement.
{"formula": "SrHg3", "space_group": "P6_3/mmc", "property": "plasma frequency and Fermi velocity", "method": {"name": "r²SCAN", "program": "The DFT code and BoltzTraP2 26.3.1", "known_error": "In our tests on 28 metals, its plasma frequencies missed the measured ones by 13% in the median and were mostly too high, most of all in the magnets Fe and FeSn, at 1.7 and 2.6 times the measured."}, "notes": ["BoltzTraP2 interpolated the bands from 3458 irreducible k-points. The sums over the Fermi surface are at 300 K, without spin–orbit coupling. The plasma frequency is Drude's, unscreened. All electrons are taken to have one mean free path λ, which isn't calculated. Correlations that make electrons heavier are left out."], "values": {"plasma_frequency_eV": 5.12, "rms_fermi_velocity_1e5_m_per_s": 7.35, "resistivity_times_mean_free_path_1e-16_ohm_m2": 14.5, "lowest_plasma_frequency_eV": 4.9, "highest_plasma_frequency_eV": 5.54, "resistivity_times_mean_free_path_along_best_axis_1e-16_ohm_m2": 12.4, "resistivity_times_mean_free_path_along_worst_axis_1e-16_ohm_m2": 15.9}, "structure": {"cell": {"a": 7.013, "c": 5.124}, "sites": [["Sr", "2c", "1/3", "2/3", 0.25], ["Hg", "6h", 0.8453, 0.6906, 0.25]], "relaxed_in": "r²SCAN", "starting_structure": "a calculated one from the Materials Project"}, "ground_state": {"method": "r²SCAN", "program": "dft", "energy_above_hull_meV_per_atom": 0, "magnetic_order": "none"}, "notes_on_the_results": {"notes": ["The plasma frequency is 4.90 eV in the ab plane and 5.54 along c, with a root mean square of 5.12. On their own k-mesh, these sums have 0.51 states per eV and atom at the Fermi level.", "The resistivity times λ is 15.9 × 10⁻¹⁶ Ω m² in the ab plane and 12.4 along c, with a harmonic mean of 14.5."]}, "run_times": {"this_property": ["r²SCAN single point with band energies, 2 runs (8 atoms, 288 k-points): 21 s (bands at 40 k-points) and 24 s (bands at 98 k-points) on 4 vCPUs (AMD EPYC).", "r²SCAN single point with band energies, 10 runs (8 atoms, 288 k-points): from 11 s (bands at 210 k-points) to 35 s (bands at 1,729 k-points) on 16 vCPUs (AMD EPYC), summing to 3.6 min.", "BoltzTraP2, band interpolation and Boltzmann transport, 5 runs (8 atoms, 6 bands): from 7 s (40 irreducible k-points) to 21 s (1,330 irreducible k-points) on 4 vCPUs (AMD EPYC), summing to 52 s.", "BoltzTraP2, band interpolation and Boltzmann transport (8 atoms, 6 bands, 3,458 irreducible k-points): 89 s on 32 vCPUs (Intel Xeon).", "Together these used 1.9 vCPU-hours."]}}